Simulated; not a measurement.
{"series": "Core levels of the products of the adsorption of HfCp(NMe2)3 on β-Si₃N₄(0001)", "what_changes": "how the surface is ended", "about": "These values are gathered from the members' own records, and the series may have further members that aren't given here. A pair of members is compared in the methods that have both. The methods disagree on it if two put it in opposite orders, each by more than any stated margin, and it's otherwise too close to tell if one is within that margin. Signs are counted likewise. A percentage is null where the mean size is within the margin. Agreement between methods doesn't show that they're right.", "quantities": [{"quantity": "Hf 4f7/2 binding energy from the clean face's vacuum level, in eV", "methods_and_checks": ["Plane-wave PAW DFT in VASP 6.6.1, as the difference of total energies with and without a core hole, corrected on a surface for the hole's periodic images. Each functional takes the same structure, which r²SCAN+rVV10 in our DFT code relaxed, mostly from a learned potential's proposal. Each element's binding energies are tied to one measured line, so the functionals' agreement on their size shows little, and it's their changes between members that test them. The runs have a frozen core, and on our test molecules r²SCAN's 2p shifts of Al, Si, P and S were on average 6 to 7% larger than all-electron PySCF's, by up to 0.6 eV, and some metals' were off by as large a share or more. A small shift whose initial- and final-state parts nearly cancel can be off by a larger one. A member with unlike atoms of an element gives the sort that its note names. Unless the quantity names an element, that atom can be of another element from one member to the next, as the one that binds comes first. Outside metals each face has its own zero, its vacuum level, so a change of binding energy between faces includes that of their potentials, and spectra wouldn't show it as it stands. Members can differ in their site and coverage, and their own records have the known errors."], "members": [{"member": "bare β-Si₃N₄(0001)", "note": "4f7/2 of Hf in C11H22HfN3, bonded to 3 N and 5 C, and to N of the surface; its own record has a doubt; its sort is unchecked against measurements", "r²SCAN": 22.14, "HSE06": 22.09, "PBEsol": 21.84}, {"member": "β-Si₃N₄(0001) with 6.0 OH and 6.0 NH per nm²", "note": "4f7/2 of Hf in C11H24HfN3, bonded to 3 N and 5 C, and to O of the surface; its sort is unchecked against measurements", "r²SCAN": 21.14, "HSE06": 21.09, "PBEsol": 20.81}], "agreement": {"margin": 0.1, "all methods": {"on_each_member's_sign": {"agree": 2, "disagree": 0}, "on_each_pair's_order": {"agree": 1, "disagree": 0}}, "HSE06 against r²SCAN": {"on_each_member's_sign": {"agree": 2, "disagree": 0}, "on_each_pair's_order": {"agree": 1, "disagree": 0}, "mean_difference": -0.05, "mean_absolute_difference_as_percent_of_the_mean_size": 0.2, "mean_absolute_difference_in_changes_between_members_as_percent_of_their_mean_size": 0.0}, "PBEsol against r²SCAN": {"on_each_member's_sign": {"agree": 2, "disagree": 0}, "on_each_pair's_order": {"agree": 1, "disagree": 0}, "mean_difference": -0.315, "mean_absolute_difference_as_percent_of_the_mean_size": 1.5, "mean_absolute_difference_in_changes_between_members_as_percent_of_their_mean_size": 3.0}}}, {"quantity": "shift from free HfCp(NMe2)3's Hf bonded to 3 N and 5 C, in eV", "methods_and_checks": ["Plane-wave PAW DFT in VASP 6.6.1, as the difference of total energies with and without a core hole, corrected on a surface for the hole's periodic images. Each functional takes the same structure, which r²SCAN+rVV10 in our DFT code relaxed, mostly from a learned potential's proposal. Each element's binding energies are tied to one measured line, so the functionals' agreement on their size shows little, and it's their changes between members that test them. The runs have a frozen core, and on our test molecules r²SCAN's 2p shifts of Al, Si, P and S were on average 6 to 7% larger than all-electron PySCF's, by up to 0.6 eV, and some metals' were off by as large a share or more. A small shift whose initial- and final-state parts nearly cancel can be off by a larger one. A member with unlike atoms of an element gives the sort that its note names. Unless the quantity names an element, that atom can be of another element from one member to the next, as the one that binds comes first. Outside metals each face has its own zero, its vacuum level, so a change of binding energy between faces includes that of their potentials, and spectra wouldn't show it as it stands. Members can differ in their site and coverage, and their own records have the known errors."], "members": [{"member": "bare β-Si₃N₄(0001)", "note": "4f7/2 of Hf in C11H22HfN3, bonded to 3 N and 5 C, and to N of the surface; counted from free HfCp(NMe2)3's Hf bonded to 3 N and 5 C; its own record has a doubt; its sort is unchecked against measurements", "r²SCAN": 1.69, "HSE06": 1.7, "PBEsol": 1.67}, {"member": "β-Si₃N₄(0001) with 6.0 OH and 6.0 NH per nm²", "note": "4f7/2 of Hf in C11H24HfN3, bonded to 3 N and 5 C, and to O of the surface; counted from free HfCp(NMe2)3's Hf bonded to 3 N and 5 C; its sort is unchecked against measurements", "r²SCAN": 0.69, "HSE06": 0.7, "PBEsol": 0.64}], "agreement": {"margin": 0.1, "all methods": {"on_each_member's_sign": {"agree": 2, "disagree": 0}, "on_each_pair's_order": {"agree": 1, "disagree": 0}}, "HSE06 against r²SCAN": {"on_each_member's_sign": {"agree": 2, "disagree": 0}, "on_each_pair's_order": {"agree": 1, "disagree": 0}, "mean_difference": 0.01, "mean_absolute_difference_as_percent_of_the_mean_size": 0.8, "mean_absolute_difference_in_changes_between_members_as_percent_of_their_mean_size": 0.0}, "PBEsol against r²SCAN": {"on_each_member's_sign": {"agree": 2, "disagree": 0}, "on_each_pair's_order": {"agree": 1, "disagree": 0}, "mean_difference": -0.035, "mean_absolute_difference_as_percent_of_the_mean_size": 2.9, "mean_absolute_difference_in_changes_between_members_as_percent_of_their_mean_size": 3.0}}}, {"quantity": "N 1s binding energy from the clean face's vacuum level, in eV", "methods_and_checks": ["Plane-wave PAW DFT in VASP 6.6.1, as the difference of total energies with and without a core hole, corrected on a surface for the hole's periodic images. Each functional takes the same structure, which r²SCAN+rVV10 in our DFT code relaxed, mostly from a learned potential's proposal. Each element's binding energies are tied to one measured line, so the functionals' agreement on their size shows little, and it's their changes between members that test them. The runs have a frozen core, and on our test molecules r²SCAN's 2p shifts of Al, Si, P and S were on average 6 to 7% larger than all-electron PySCF's, by up to 0.6 eV, and some metals' were off by as large a share or more. A small shift whose initial- and final-state parts nearly cancel can be off by a larger one. A member with unlike atoms of an element gives the sort that its note names. Unless the quantity names an element, that atom can be of another element from one member to the next, as the one that binds comes first. Outside metals each face has its own zero, its vacuum level, so a change of binding energy between faces includes that of their potentials, and spectra wouldn't show it as it stands. Members can differ in their site and coverage, and their own records have the known errors."], "members": [{"member": "bare β-Si₃N₄(0001)", "note": "1s of N in C11H22HfN3, bonded to 2 C and Hf, and to Si of the surface; its own record has a doubt; its sort is unchecked against measurements", "r²SCAN": 404.63, "HSE06": 404.69, "PBEsol": 404.79}, {"member": "β-Si₃N₄(0001) with 6.0 OH and 6.0 NH per nm²", "note": "1s of N in C11H24HfN3, bonded to 2 C and Hf; the mean of 1 at 402.50 and 1 at 402.92 in r²SCAN; its sort is unchecked against measurements", "r²SCAN": 402.71, "HSE06": 402.73, "PBEsol": 402.89}], "agreement": {"margin": 0.1, "all methods": {"on_each_member's_sign": {"agree": 2, "disagree": 0}, "on_each_pair's_order": {"agree": 1, "disagree": 0}}, "HSE06 against r²SCAN": {"on_each_member's_sign": {"agree": 2, "disagree": 0}, "on_each_pair's_order": {"agree": 1, "disagree": 0}, "mean_difference": 0.04, "mean_absolute_difference_as_percent_of_the_mean_size": 0.0, "mean_absolute_difference_in_changes_between_members_as_percent_of_their_mean_size": 2.1}, "PBEsol against r²SCAN": {"on_each_member's_sign": {"agree": 2, "disagree": 0}, "on_each_pair's_order": {"agree": 1, "disagree": 0}, "mean_difference": 0.17, "mean_absolute_difference_as_percent_of_the_mean_size": 0.0, "mean_absolute_difference_in_changes_between_members_as_percent_of_their_mean_size": 1.0}}}, {"quantity": "shift from free HfCp(NMe2)3's N bonded to 2 C and Hf, in eV", "methods_and_checks": ["Plane-wave PAW DFT in VASP 6.6.1, as the difference of total energies with and without a core hole, corrected on a surface for the hole's periodic images. Each functional takes the same structure, which r²SCAN+rVV10 in our DFT code relaxed, mostly from a learned potential's proposal. Each element's binding energies are tied to one measured line, so the functionals' agreement on their size shows little, and it's their changes between members that test them. The runs have a frozen core, and on our test molecules r²SCAN's 2p shifts of Al, Si, P and S were on average 6 to 7% larger than all-electron PySCF's, by up to 0.6 eV, and some metals' were off by as large a share or more. A small shift whose initial- and final-state parts nearly cancel can be off by a larger one. A member with unlike atoms of an element gives the sort that its note names. Unless the quantity names an element, that atom can be of another element from one member to the next, as the one that binds comes first. Outside metals each face has its own zero, its vacuum level, so a change of binding energy between faces includes that of their potentials, and spectra wouldn't show it as it stands. Members can differ in their site and coverage, and their own records have the known errors."], "members": [{"member": "bare β-Si₃N₄(0001)", "note": "1s of N in C11H22HfN3, bonded to 2 C and Hf, and to Si of the surface; counted from free HfCp(NMe2)3's N bonded to 2 C and Hf (the mean of 3 such atoms, at 402.88 eV in r²SCAN, which lie from 402.71 to 402.98); its own record has a doubt; its sort is unchecked against measurements", "r²SCAN": 1.75, "HSE06": 1.82, "PBEsol": 1.71}, {"member": "β-Si₃N₄(0001) with 6.0 OH and 6.0 NH per nm²", "note": "1s of N in C11H24HfN3, bonded to 2 C and Hf; the mean of 1 at -0.38 and 1 at 0.05 in r²SCAN; counted from free HfCp(NMe2)3's N bonded to 2 C and Hf (the mean of 3 such atoms, at 402.88 eV in r²SCAN, which lie from 402.71 to 402.98); its sort is unchecked against measurements", "r²SCAN": -0.17, "HSE06": -0.14, "PBEsol": -0.19}], "agreement": {"margin": 0.1, "all methods": {"on_each_member's_sign": {"agree": 2, "disagree": 0}, "on_each_pair's_order": {"agree": 1, "disagree": 0}}, "HSE06 against r²SCAN": {"on_each_member's_sign": {"agree": 2, "disagree": 0}, "on_each_pair's_order": {"agree": 1, "disagree": 0}, "mean_difference": 0.05, "mean_absolute_difference_as_percent_of_the_mean_size": 5.2, "mean_absolute_difference_in_changes_between_members_as_percent_of_their_mean_size": 2.1}, "PBEsol against r²SCAN": {"on_each_member's_sign": {"agree": 2, "disagree": 0}, "on_each_pair's_order": {"agree": 1, "disagree": 0}, "mean_difference": -0.03, "mean_absolute_difference_as_percent_of_the_mean_size": 3.1, "mean_absolute_difference_in_changes_between_members_as_percent_of_their_mean_size": 1.0}}}, {"quantity": "C 1s binding energy from the clean face's vacuum level, in eV", "methods_and_checks": ["Plane-wave PAW DFT in VASP 6.6.1, as the difference of total energies with and without a core hole, corrected on a surface for the hole's periodic images. Each functional takes the same structure, which r²SCAN+rVV10 in our DFT code relaxed, mostly from a learned potential's proposal. Each element's binding energies are tied to one measured line, so the functionals' agreement on their size shows little, and it's their changes between members that test them. The runs have a frozen core, and on our test molecules r²SCAN's 2p shifts of Al, Si, P and S were on average 6 to 7% larger than all-electron PySCF's, by up to 0.6 eV, and some metals' were off by as large a share or more. A small shift whose initial- and final-state parts nearly cancel can be off by a larger one. A member with unlike atoms of an element gives the sort that its note names. Unless the quantity names an element, that atom can be of another element from one member to the next, as the one that binds comes first. Outside metals each face has its own zero, its vacuum level, so a change of binding energy between faces includes that of their potentials, and spectra wouldn't show it as it stands. Members can differ in their site and coverage, and their own records have the known errors."], "members": [{"member": "bare β-Si₃N₄(0001)", "note": "1s of C in C11H22HfN3, bonded to 2 C and Hf, and to Si of the surface; its own record has a doubt; its sort is unchecked against measurements", "r²SCAN": 289.66, "HSE06": 289.78, "PBEsol": 289.83}, {"member": "β-Si₃N₄(0001) with 6.0 OH and 6.0 NH per nm²", "note": "1s of C in C11H24HfN3, bonded to 3 H and N; its sort is unchecked against measurements", "r²SCAN": 290.72, "HSE06": 290.72, "PBEsol": 290.68}]}, {"quantity": "shift from free HfCp(NMe2)3's C bonded to H, 2 C and Hf, in eV", "methods_and_checks": ["Plane-wave PAW DFT in VASP 6.6.1, as the difference of total energies with and without a core hole, corrected on a surface for the hole's periodic images. Each functional takes the same structure, which r²SCAN+rVV10 in our DFT code relaxed, mostly from a learned potential's proposal. Each element's binding energies are tied to one measured line, so the functionals' agreement on their size shows little, and it's their changes between members that test them. The runs have a frozen core, and on our test molecules r²SCAN's 2p shifts of Al, Si, P and S were on average 6 to 7% larger than all-electron PySCF's, by up to 0.6 eV, and some metals' were off by as large a share or more. A small shift whose initial- and final-state parts nearly cancel can be off by a larger one. A member with unlike atoms of an element gives the sort that its note names. Unless the quantity names an element, that atom can be of another element from one member to the next, as the one that binds comes first. Outside metals each face has its own zero, its vacuum level, so a change of binding energy between faces includes that of their potentials, and spectra wouldn't show it as it stands. Members can differ in their site and coverage, and their own records have the known errors."], "members": [{"member": "bare β-Si₃N₄(0001)", "note": "1s of C in C11H22HfN3, bonded to 2 C and Hf, and to Si of the surface; counted from free HfCp(NMe2)3's C bonded to H, 2 C and Hf; its own record has a doubt; its sort is unchecked against measurements", "r²SCAN": -0.27, "HSE06": -0.25, "PBEsol": -0.15}, {"member": "β-Si₃N₄(0001) with 6.0 OH and 6.0 NH per nm²", "note": "1s of C in C11H24HfN3, bonded to H, 2 C and Hf; counted from free HfCp(NMe2)3's C bonded to H, 2 C and Hf; its sort is unchecked against measurements", "r²SCAN": -0.25, "HSE06": -0.25, "PBEsol": -0.28}], "agreement": {"margin": 0.1, "all methods": {"on_each_member's_sign": {"agree": 2, "disagree": 0}, "on_each_pair's_order": {"agree": 0, "disagree": 0, "too_close_to_tell": 1}}, "HSE06 against r²SCAN": {"on_each_member's_sign": {"agree": 2, "disagree": 0}, "on_each_pair's_order": {"agree": 0, "disagree": 0, "too_close_to_tell": 1}, "mean_difference": 0.01, "mean_absolute_difference_as_percent_of_the_mean_size": 3.8, "mean_absolute_difference_in_changes_between_members_as_percent_of_their_mean_size": null}, "PBEsol against r²SCAN": {"on_each_member's_sign": {"agree": 2, "disagree": 0}, "on_each_pair's_order": {"agree": 0, "disagree": 0, "too_close_to_tell": 1}, "mean_difference": 0.045, "mean_absolute_difference_as_percent_of_the_mean_size": 28.8, "mean_absolute_difference_in_changes_between_members_as_percent_of_their_mean_size": null}}}, {"quantity": "shift from free HfCp(NMe2)3's C bonded to 3 H and N, in eV", "methods_and_checks": ["Plane-wave PAW DFT in VASP 6.6.1, as the difference of total energies with and without a core hole, corrected on a surface for the hole's periodic images. Each functional takes the same structure, which r²SCAN+rVV10 in our DFT code relaxed, mostly from a learned potential's proposal. Each element's binding energies are tied to one measured line, so the functionals' agreement on their size shows little, and it's their changes between members that test them. The runs have a frozen core, and on our test molecules r²SCAN's 2p shifts of Al, Si, P and S were on average 6 to 7% larger than all-electron PySCF's, by up to 0.6 eV, and some metals' were off by as large a share or more. A small shift whose initial- and final-state parts nearly cancel can be off by a larger one. A member with unlike atoms of an element gives the sort that its note names. Unless the quantity names an element, that atom can be of another element from one member to the next, as the one that binds comes first. Outside metals each face has its own zero, its vacuum level, so a change of binding energy between faces includes that of their potentials, and spectra wouldn't show it as it stands. Members can differ in their site and coverage, and their own records have the known errors."], "members": [{"member": "bare β-Si₃N₄(0001)", "note": "1s of C in C11H22HfN3, bonded to 3 H and N; counted from free HfCp(NMe2)3's C bonded to 3 H and N; its own record has a doubt; its sort is unchecked against measurements", "r²SCAN": 0.21, "HSE06": 0.22, "PBEsol": 0.21}, {"member": "β-Si₃N₄(0001) with 6.0 OH and 6.0 NH per nm²", "note": "1s of C in C11H24HfN3, bonded to 3 H and N; counted from free HfCp(NMe2)3's C bonded to 3 H and N; its sort is unchecked against measurements", "r²SCAN": -0.03, "HSE06": -0.05, "PBEsol": -0.05}], "agreement": {"margin": 0.1, "all methods": {"on_each_member's_sign": {"agree": 1, "disagree": 0, "too_close_to_tell": 1}, "on_each_pair's_order": {"agree": 1, "disagree": 0}}, "HSE06 against r²SCAN": {"on_each_member's_sign": {"agree": 1, "disagree": 0, "too_close_to_tell": 1}, "on_each_pair's_order": {"agree": 1, "disagree": 0}, "mean_difference": -0.005, "mean_absolute_difference_as_percent_of_the_mean_size": 12.5, "mean_absolute_difference_in_changes_between_members_as_percent_of_their_mean_size": 12.5}, "PBEsol against r²SCAN": {"on_each_member's_sign": {"agree": 1, "disagree": 0, "too_close_to_tell": 1}, "on_each_pair's_order": {"agree": 1, "disagree": 0}, "mean_difference": -0.01, "mean_absolute_difference_as_percent_of_the_mean_size": 8.3, "mean_absolute_difference_in_changes_between_members_as_percent_of_their_mean_size": 8.3}}}]}